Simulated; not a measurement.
{"series": "Wet etching by water, with 6 further water molecules: SiF₃ bound to N", "what_changes": "the group that leaves", "about": "These values are gathered from the members' own records, and the series may have further members that aren't given here. A pair of members is compared in the methods that have both. The methods disagree on it if two put it in opposite orders, each by more than any stated margin, and it's otherwise too close to tell if one is within that margin. Signs are counted likewise. A percentage is null where the mean size is within the margin. Agreement between methods doesn't show that they're right.", "quantities": [{"quantity": "the free-energy barrier at 25 °C, in kJ/mol, as the largest rise from the separate reactants, their complex or an intermediate", "methods_and_checks": ["Each cluster is a free molecule, whose name gives the bond that breaks after a dash, or as atoms 1 and 2 of its SMILES, and one step's rate isn't a film's etch rate. The functionals' values are def2-TZVPD single points by PySCF 2.15.1, in SMD water unless another continuum is named, on B3LYP-D4's structures, which a learned potential proposed, and with B3LYP-D4's vibrations. Any CCSD(T) is Psi4 1.11's DLPNO, with MP2's correction to the basis limit and ωB97M-V's solvation. The separate reactants are the cluster alone, and the etchant with its waters, each at 1 mol/L but for water, which is pure. Every method's barrier is along the path whose top is the lowest found by ωB97M-V, though it may start from a minimum beside that path, and every method's highest free energy is on that same path, which needn't be the lowest by the other methods. These calculations missed their check against measurements. ωB97M-V's barriers are 13 kJ/mol (17%) off on average for molecules in water, and order 49 of 53 clearly different pairs rightly, but its differences are about as far off as the measured ones are large. Against films' etch rates it's 27 kJ/mol (30%) off for Si, Ge and their compounds, and 44 (54%) too low for metals' oxides. It orders only 24 of 35 clear pairs of films rightly, and wrongly makes nitride faster than silica in dilute HF, and Ge slower than Si in H₂O₂."], "members": [{"member": "SiF₃–NHSiH₃", "note": "Associative. Its record lists a doubt.", "ωB97M-V": 25.8, "PBE0-D3(BJ)": 25.6, "r²SCAN-D4": 24.2, "LC-ωPBE-D3(BJ)": 26.8, "ωB97M-V in C-PCM": 31.9}, {"member": "SiF₃–N(SiH₃)₂", "note": "Associative. Its record lists a doubt.", "ωB97M-V": 33.4, "PBE0-D3(BJ)": 38.6, "r²SCAN-D4": 34.7, "LC-ωPBE-D3(BJ)": 36.9, "ωB97M-V in C-PCM": 36.3}], "agreement": {"margin": 4.0, "all methods": {"on_each_member's_sign": {"agree": 2, "disagree": 0}, "on_each_pair's_order": {"agree": 1, "disagree": 0}}, "PBE0-D3(BJ) against ωB97M-V": {"on_each_member's_sign": {"agree": 2, "disagree": 0}, "on_each_pair's_order": {"agree": 1, "disagree": 0}, "mean_difference": 2.5, "mean_absolute_difference_as_percent_of_the_mean_size": 9.1, "mean_absolute_difference_in_changes_between_members_as_percent_of_their_mean_size": 71.1}, "r²SCAN-D4 against ωB97M-V": {"on_each_member's_sign": {"agree": 2, "disagree": 0}, "on_each_pair's_order": {"agree": 1, "disagree": 0}, "mean_difference": -0.15, "mean_absolute_difference_as_percent_of_the_mean_size": 4.9, "mean_absolute_difference_in_changes_between_members_as_percent_of_their_mean_size": 38.2}, "LC-ωPBE-D3(BJ) against ωB97M-V": {"on_each_member's_sign": {"agree": 2, "disagree": 0}, "on_each_pair's_order": {"agree": 1, "disagree": 0}, "mean_difference": 2.25, "mean_absolute_difference_as_percent_of_the_mean_size": 7.6, "mean_absolute_difference_in_changes_between_members_as_percent_of_their_mean_size": 32.9}, "ωB97M-V in C-PCM against ωB97M-V": {"on_each_member's_sign": {"agree": 2, "disagree": 0}, "on_each_pair's_order": {"agree": 1, "disagree": 0}, "mean_difference": 4.5, "mean_absolute_difference_as_percent_of_the_mean_size": 15.2, "mean_absolute_difference_in_changes_between_members_as_percent_of_their_mean_size": 42.1}}}, {"quantity": "the path's highest free energy above the separate reactants at 25 °C, in kJ/mol", "methods_and_checks": ["Each cluster is a free molecule, whose name gives the bond that breaks after a dash, or as atoms 1 and 2 of its SMILES, and one step's rate isn't a film's etch rate. The functionals' values are def2-TZVPD single points by PySCF 2.15.1, in SMD water unless another continuum is named, on B3LYP-D4's structures, which a learned potential proposed, and with B3LYP-D4's vibrations. Any CCSD(T) is Psi4 1.11's DLPNO, with MP2's correction to the basis limit and ωB97M-V's solvation. The separate reactants are the cluster alone, and the etchant with its waters, each at 1 mol/L but for water, which is pure. Every method's barrier is along the path whose top is the lowest found by ωB97M-V, though it may start from a minimum beside that path, and every method's highest free energy is on that same path, which needn't be the lowest by the other methods. These calculations missed their check against measurements. ωB97M-V's barriers are 13 kJ/mol (17%) off on average for molecules in water, and order 49 of 53 clearly different pairs rightly, but its differences are about as far off as the measured ones are large. Against films' etch rates it's 27 kJ/mol (30%) off for Si, Ge and their compounds, and 44 (54%) too low for metals' oxides. It orders only 24 of 35 clear pairs of films rightly, and wrongly makes nitride faster than silica in dilute HF, and Ge slower than Si in H₂O₂."], "members": [{"member": "SiF₃–NHSiH₃", "ωB97M-V": 25.8, "PBE0-D3(BJ)": 25.6, "r²SCAN-D4": 24.2, "LC-ωPBE-D3(BJ)": 26.8, "ωB97M-V in C-PCM": 31.9}, {"member": "SiF₃–N(SiH₃)₂", "ωB97M-V": 33.4, "PBE0-D3(BJ)": 38.6, "r²SCAN-D4": 34.7, "LC-ωPBE-D3(BJ)": 36.9, "ωB97M-V in C-PCM": 36.3}], "agreement": {"margin": 4.0, "all methods": {"on_each_member's_sign": {"agree": 2, "disagree": 0}, "on_each_pair's_order": {"agree": 1, "disagree": 0}}, "PBE0-D3(BJ) against ωB97M-V": {"on_each_member's_sign": {"agree": 2, "disagree": 0}, "on_each_pair's_order": {"agree": 1, "disagree": 0}, "mean_difference": 2.5, "mean_absolute_difference_as_percent_of_the_mean_size": 9.1, "mean_absolute_difference_in_changes_between_members_as_percent_of_their_mean_size": 71.1}, "r²SCAN-D4 against ωB97M-V": {"on_each_member's_sign": {"agree": 2, "disagree": 0}, "on_each_pair's_order": {"agree": 1, "disagree": 0}, "mean_difference": -0.15, "mean_absolute_difference_as_percent_of_the_mean_size": 4.9, "mean_absolute_difference_in_changes_between_members_as_percent_of_their_mean_size": 38.2}, "LC-ωPBE-D3(BJ) against ωB97M-V": {"on_each_member's_sign": {"agree": 2, "disagree": 0}, "on_each_pair's_order": {"agree": 1, "disagree": 0}, "mean_difference": 2.25, "mean_absolute_difference_as_percent_of_the_mean_size": 7.6, "mean_absolute_difference_in_changes_between_members_as_percent_of_their_mean_size": 32.9}, "ωB97M-V in C-PCM against ωB97M-V": {"on_each_member's_sign": {"agree": 2, "disagree": 0}, "on_each_pair's_order": {"agree": 1, "disagree": 0}, "mean_difference": 4.5, "mean_absolute_difference_as_percent_of_the_mean_size": 15.2, "mean_absolute_difference_in_changes_between_members_as_percent_of_their_mean_size": 42.1}}}, {"quantity": "the free energy of the whole reaction with the neutral reagent, between separate molecules with no explicit water at 25 °C, in kJ/mol", "methods_and_checks": ["Each cluster is a free molecule, whose name gives the bond that breaks after a dash, or as atoms 1 and 2 of its SMILES, and one step's rate isn't a film's etch rate. The functionals' values are def2-TZVPD single points by PySCF 2.15.1, in SMD water unless another continuum is named, on B3LYP-D4's structures, which a learned potential proposed, and with B3LYP-D4's vibrations. Any CCSD(T) is Psi4 1.11's DLPNO, with MP2's correction to the basis limit and ωB97M-V's solvation. The separate reactants are the cluster alone, and the etchant with its waters, each at 1 mol/L but for water, which is pure.", "Against eight measured equilibria, ωB97M-V's net reactions are 28 kJ/mol (109%) too favourable for the four in which HF replaces a borate's OH, and 6 (47%) off on average for the rest."], "members": [{"member": "SiF₃–NHSiH₃", "ωB97M-V": -30.4, "PBE0-D3(BJ)": -28.5, "r²SCAN-D4": -34.3, "LC-ωPBE-D3(BJ)": -26.5, "CCSD(T)": -30.7, "ωB97M-V in C-PCM": -35.9}, {"member": "SiF₃–N(SiH₃)₂", "ωB97M-V": -38.2, "PBE0-D3(BJ)": -36.5, "r²SCAN-D4": -42.2, "LC-ωPBE-D3(BJ)": -33.6, "CCSD(T)": -39.1, "ωB97M-V in C-PCM": -42.2}], "agreement": {"margin": 4.0, "all methods": {"on_each_member's_sign": {"agree": 2, "disagree": 0}, "on_each_pair's_order": {"agree": 1, "disagree": 0}}, "PBE0-D3(BJ) against ωB97M-V": {"on_each_member's_sign": {"agree": 2, "disagree": 0}, "on_each_pair's_order": {"agree": 1, "disagree": 0}, "mean_difference": 1.8, "mean_absolute_difference_as_percent_of_the_mean_size": 5.2, "mean_absolute_difference_in_changes_between_members_as_percent_of_their_mean_size": 2.6}, "r²SCAN-D4 against ωB97M-V": {"on_each_member's_sign": {"agree": 2, "disagree": 0}, "on_each_pair's_order": {"agree": 1, "disagree": 0}, "mean_difference": -3.95, "mean_absolute_difference_as_percent_of_the_mean_size": 11.5, "mean_absolute_difference_in_changes_between_members_as_percent_of_their_mean_size": 1.3}, "LC-ωPBE-D3(BJ) against ωB97M-V": {"on_each_member's_sign": {"agree": 2, "disagree": 0}, "on_each_pair's_order": {"agree": 1, "disagree": 0}, "mean_difference": 4.25, "mean_absolute_difference_as_percent_of_the_mean_size": 12.4, "mean_absolute_difference_in_changes_between_members_as_percent_of_their_mean_size": 9.0}, "CCSD(T) against ωB97M-V": {"on_each_member's_sign": {"agree": 2, "disagree": 0}, "on_each_pair's_order": {"agree": 1, "disagree": 0}, "mean_difference": -0.6, "mean_absolute_difference_as_percent_of_the_mean_size": 1.7, "mean_absolute_difference_in_changes_between_members_as_percent_of_their_mean_size": 7.7}, "ωB97M-V in C-PCM against ωB97M-V": {"on_each_member's_sign": {"agree": 2, "disagree": 0}, "on_each_pair's_order": {"agree": 1, "disagree": 0}, "mean_difference": -4.75, "mean_absolute_difference_as_percent_of_the_mean_size": 13.8, "mean_absolute_difference_in_changes_between_members_as_percent_of_their_mean_size": 19.2}}}]}